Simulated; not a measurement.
{"formula": "ZrMnGe", "space_group": "Pnma", "property": "magnetic moments under pressure", "method": {"name": "r²SCAN, from cells of slightly less and more volume with the shape and atoms relaxed, at 0 K", "program": "dft", "known_error": "In our tests of r²SCAN on three strongly magnetic metals, the net moment's fall with pressure was within 12% of the measured one in two of them, but three times too small in YFe₂, and in 29 crystals whose d ln m/d ln V was 1 or more, another meta-GGA found no magnetic order in half, and typically differed by a factor of two in the rest."}, "notes": ["r²SCAN can give V, Cr or Mn moments that are too large, or that the real metal lacks, and may then make it far too soft. In one test, on ten metals in which a third or more of the atoms were of those elements and had at least 1 μB, three bulk moduli were 24 to 43% below the measured ones, and the rest within 18%.", "The remaining notes are on the crystal's structure and ground state.", "A real form can lie above another if it is made at high pressure or temperature. DFT can also misrank two forms, as r²SCAN puts rutile above anatase, and hcp Co above bcc.", "r²SCAN can give a metal moments that are too large, or that the real one lacks, and can choose the wrong order.", "r²SCAN's large moments on Mn made several metals' volumes over 5% too large in our tests."], "caution": "The crystal's structure or ground state is in some doubt; see the notes after the results.", "structure": {"cell": {"a": 6.646, "b": 3.912, "c": 7.876}, "sites": [["Zr", "4c", 0.0257, 0.25, 0.1756], ["Mn", "4c", 0.1447, 0.25, 0.5606], ["Ge", "4c", 0.268, 0.25, 0.8712]], "relaxed_in": "r²SCAN", "starting_structure": "a calculated one from the Materials Project"}, "values": {"log_moment_slope_with_log_volume": 0.84, "hydrostatic_bulk_modulus_GPa": 120}, "ground_state": {"method": "r²SCAN", "program": "dft", "energy_above_hull_meV_per_atom": 6, "magnetic_order": "antiferromagnetic"}, "notes_on_the_results": {"notes": ["With 2% less and more volume (steps of 0.02 in ln V), and the shape and atoms relaxed, in the same magnetic order, the pressure changes by +2.51 and −2.30 GPa, which is a bulk modulus of 120 GPa. Each 1% of volume changes a by 0.33%, b by 0.29% and c by 0.38%.", "The integral of the spin density's size, which is 1.41 μB per atom, changes by −1.72% when squeezed and by +1.64% when stretched, so d ln m/d ln V is 0.84.", "The remaining notes are on the crystal's structure and ground state.", "The crystal lies 6 meV per atom above another structure of this formula, one built by analogy with a form of HfMnGe, in space group P-62m.", "Against the structure on which the magnetic orders were first compared, the lowest one's relaxation strains the crystal by up to 1.9% and shifts atoms by up to 0.09 Å."]}, "run_times": {"this_property": ["r²SCAN relaxation in a fixed cell, 6 runs (12 atoms, 450 k-points, spin-polarised): from 43 s (1 step) to 88 s (4 steps) on 16 vCPUs (AMD EPYC), summing to 6.6 min."]}}